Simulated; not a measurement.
{"formula": "Tl2TiGe3O9", "space_group": "P6_3/m", "property": "large polarons", "method": {"name": "r²SCAN, by Fröhlich's model and Feynman's solution of it, from the band masses, the Born charges and the vibrations at Γ", "program": "dft", "known_error": "In our tests on six simple semiconductors and halides, the electrons' coupling lay within 20% of the value that follows from measurements in five (listed by Devreese, arXiv:cond-mat/0004497) and was half of it in CuCl (whose measured phonon we took from memory), and holes, edges of d or f bands and compounds of Pb, Bi or Po weren't tested."}, "notes": ["Spin–orbit coupling is left out. Where an edge is made of the levels of Tl, other than s levels, it can change that carrier's mass severalfold, and the other values change with the mass.", "Masses are in electron masses, at the polar phonons' energy from each band edge, and α is the Fröhlich coupling. The model leaves out short-range forces, which can trap a carrier whatever its α.", "The remaining notes are on the crystal's structure and ground state.", "In a wide-gap oxide of Ti, V, Nb, Ta, Mo or W, the gap in r²SCAN is typically 0 to 15% below the measured edge of absorption, by our tests."], "values": {"electron_frohlich_coupling": 4.05, "electron_polaron_binding_meV": 180, "electron_polaron_mass_m_e": 2.7, "hole_frohlich_coupling": 4.27, "hole_polaron_binding_meV": 195, "hole_polaron_mass_m_e": 3.9, "mean_longitudinal_polar_phonon_meV": 42}, "structure": {"cell": {"a": 6.991, "c": 10.364}, "sites": [["Tl", "4f", "1/3", "2/3", 0.0553], ["Ti", "2b", 0, 0, 0], ["Ge", "6h", 0.3669, 0.1221, 0.25], ["O", "6h", 0.476, 0.4108, 0.25], ["O", "12i", 0.0027, 0.7716, 0.6078]], "relaxed_in": "r²SCAN", "starting_structure": "a measured one from the Crystallography Open Database"}, "ground_state": {"method": "r²SCAN", "program": "dft", "energy_above_hull_meV_per_atom": 2, "magnetic_order": "none"}, "notes_on_the_results": {"notes": ["ε∞ is 4.24 and ε₀ is 28.4, and 1/ε∞ − 1/ε₀, as a mean over directions, is 0.199. The longitudinal polar modes that screen most lie between 8 and 106 meV. One mean stands for them only roughly.", "Electrons, at M: the conductivity mass is 0.92, and α uses ⟨√m⟩² = 1.0. Summed over the polar modes, α is 4.05, and with a mean phonon of 42 meV the length √(ħ/2mω) is 9.5 Å. The polaron is bound by 180 meV, and its mass is 2.7. By direction and band, the masses run from about 0.55 to 2.2 or more, so one mass stands for them only roughly. Another valley at Γ, 0.10 eV further from the gap, is left out.", "Holes, at M: the conductivity mass is 1.1, and α uses ⟨√m⟩² = 1.2. Summed over the polar modes, α is 4.27, and with a mean phonon of 43 meV the length √(ħ/2mω) is 8.6 Å. The polaron is bound by 195 meV, and its mass is 3.9. With the band's anisotropy, the coupling is taken to add to the polaron's mass as α = 4.77 would in a round band. By direction and band, the masses run from about 0.78 to 2.8 or more, so one mass stands for them only roughly. Another valley at Γ, 0.06 eV further from the gap, is left out."]}, "run_times": {"this_property": ["r²SCAN DFPT Γ-point phonons, permittivity and Born charges with their ground state (30 atoms, 48 k-points, further k-points of its own for the field's response): 3.6 min on 16 vCPUs (Intel Xeon).", "r²SCAN single point with band energies (30 atoms, 48 k-points, bands at 91 k-points): 35 s on 16 vCPUs (Intel Xeon).", "r²SCAN single point with band energies, 3 runs (30 atoms, 48 k-points, bands at 3 k-points): 17 to 21 s each on 4 vCPUs (Intel Xeon), summing to 56 s.", "Together these used 70 vCPU-minutes."]}}